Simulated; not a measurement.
{"formula": "MgHfIrZn", "space_group": "F-43m", "property": "plasma frequency and Fermi velocity", "method": {"name": "r²SCAN", "program": "The DFT code and BoltzTraP2 26.3.1", "known_error": "In our tests on 28 metals, its plasma frequencies missed the measured ones by 13% in the median and were mostly too high, most of all in the magnets Fe and FeSn, at 1.7 and 2.6 times the measured."}, "notes": ["BoltzTraP2 interpolated the bands from 120 irreducible k-points. The sums over the Fermi surface are at 300 K, without spin–orbit coupling. The plasma frequency is Drude's, unscreened. All electrons are taken to have one mean free path λ, which isn't calculated. Correlations that make electrons heavier are left out."], "structure": {"cell": {"a": 6.415}, "sites": [["Mg", "4a", 0, 0, 0], ["Hf", "4b", 0.5, 0.5, 0.5], ["Ir", "4c", 0.25, 0.25, 0.25], ["Zn", "4d", 0.75, 0.75, 0.75]], "relaxed_in": "r²SCAN", "starting_structure": "a calculated one from the Alexandria database"}, "values": {"plasma_frequency_eV": 4.85, "rms_fermi_velocity_1e5_m_per_s": 5.4, "resistivity_times_mean_free_path_1e-16_ohm_m2": 11.4}, "ground_state": {"method": "r²SCAN", "program": "dft", "energy_above_hull_meV_per_atom": 76, "magnetic_order": "none"}, "notes_on_the_results": {"notes": ["On their own k-mesh, these sums have 0.51 states per eV and atom at the Fermi level."]}, "run_times": {"this_property": ["r²SCAN single point with band energies, 3 runs (4 atoms, 9×9×9 k-mesh): from 8 s (bands at 47 k-points) to 19 s (bands at 320 k-points) on 4 vCPUs, summing to 36 s.", "BoltzTraP2, band interpolation and Boltzmann transport, 2 runs (4 atoms, 3 bands): 5 s (47 irreducible k-points) and 6 s (120 irreducible k-points) on 4 vCPUs (Intel Xeon).", "Together these used 3.1 vCPU-minutes."]}}